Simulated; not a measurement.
{"reaction": "[ZnH(OEt)]2 → 2 ZnH(OEt)", "what": "Splitting the dimer of ethoxohydridozinc, in the gas", "ligands": {"OEt": "ethoxo"}, "about": "Each species is calculated as one uncharged molecule in vacuum, in its lowest form found, whatever its form in a real solid, liquid or vapour. Molecules are chosen to fill series, and some have never been made.", "series": ["Splitting the dimer of Zn(OEt)Z, in the gas", "Splitting the dimer of ZnHZ, in the gas"], "method": {"program": "The DFT code, in Gaussian basis sets, with all electrons and scalar relativity (X2C).", "structures": "Shapes, conformers and spins were searched with the learned potential OrbMol-v2. The lowest few of each spin were then relaxed in PBE0-D3(BJ), which also gave the harmonic vibrations. That used x2c-TZVPPall on C and H, and the energies' basis on other atoms.", "energies": "Single points on those structures, each with a search for lower electronic states, in x2c-TZVPPall (quadruple zeta from K on) with added diffuse functions, and with no counterpoise correction. Open shells are unrestricted, and so is a singlet where that lowers it. Each species has the spin that is lowest in ωB97M-V, which is the main method. ωB97M(2) is a double hybrid.", "CCSD(T)": "On restricted Hartree–Fock orbitals, in x2c-TZVPPall, plus MP2's change on going to x2c-QZVPPall with added diffuse functions. Hf to Hg instead have cc-pwCVTZ-PP and cc-pwCVQZ-PP, with core potentials. The valence is correlated, with any shells just under it, and the rest is frozen. It isn't extrapolated to a complete basis.", "thermal_terms": "An ideal gas at 1 bar, of rigid rotors with PBE0-D3(BJ)'s unscaled harmonic vibrations. The entropy of modes under about 100 cm⁻¹ is damped by Grimme's formula. Only one conformer counts, so entropies and free energies of floppy molecules are rough. All the methods share these terms, and the spin–orbit shift.", "charges_and_bond_orders": "Intrinsic charges and spin populations come from the DFT code's own form of intrinsic atomic orbitals, and bond orders are Wiberg–Mayer indices in similar orbitals.", "spin_orbit_coupling": "Only degenerate radicals' first-order lowering is counted, from their PBE0 orbitals, or for a free atom from the DFT code's built-in PBE atom."}, "check_against_measurements": "This reaction counts as unchecked, as the check had too few cases like it. On 20 measured enthalpies of splitting dimers (halides of Li, Na, K, Al, Ga, In, Sn and Fe, and Al2Me6), ωB97M-V is off by a mean of 5 kJ/mol (3.1%), and passes the marks that were set beforehand.", "check_of_the_search": "Of 139 random reactions that were searched again, with 2.5 times the effort and other random starts, 0 of 263 species and 2 of 32 saddles came out over 4 kJ/mol lower. The largest fall in a barrier was 41 kJ/mol (13%). The reaction enthalpies moved by a mean of 0.1 kJ/mol (0.04%). That leaves out 1 whose repeat hadn't ended.", "products_less_reactants": {"enthalpy_at_298_K_kJ_per_mol": {"ωB97M-V": 165.5, "PBE0-D3(BJ)": 159.9, "r²SCAN-D4": 163.7, "ωB97M(2)": 169.4, "CCSD(T)": 184.1}, "agreement": "The 5 values agree on its sign. They span 24 kJ/mol, or 15% of ωB97M-V's.", "its_parts_kJ_per_mol": {"ωB97M-V electronic energy": 170.6, "spin–orbit shift": 0.0, "PBE0-D3(BJ) zero-point energy": -4.3, "heating to 298 K": -0.9}, "PBE0-D3(BJ)_entropy_at_298_K_J_per_mol_K": 184, "ωB97M-V_Gibbs_energy_at_1_bar_kJ_per_mol": {"298 K": 111, "500 K": 72, "700 K": 35}, "D3(BJ)_dispersion's_part_of_PBE0's_value_kJ_per_mol": 13.0}, "ceilings_on_the_rate": {"method": "A rough ceiling, as no path was searched: the equilibrium constant, times the rate at which the two products would rejoin if every collision of hard spheres 5 Å across did so, and at most kT/h. A barrier to rejoining, a change of spin or the need to line up makes the real rate lower, perhaps by powers of ten. It's the forward rate alone, in the high-pressure limit, so a small molecule at a reactor's pressure can be far slower, and a surface far faster. The rates aren't checked against measurements, and an error of 10 kJ/mol changes one 8-fold at 300 °C. The methods share their entropies, whose error can be tenfold too, and isn't in the spread.", "200 °C": {"log10_of_the_rate_per_s": {"ωB97M-V": 0.9, "PBE0-D3(BJ)": 1.5, "r²SCAN-D4": 1.1, "ωB97M(2)": 0.4, "CCSD(T)": -1.2}, "spread_across_methods_in_powers_of_ten": 2.7, "in_ωB97M-V": {"set_by": "the products' parting", "ΔH_kJ_per_mol": 162, "log10_of_the_prefactor_of_exp(−ΔH/RT)_per_s": 18.8}}, "300 °C": {"log10_of_the_rate_per_s": {"ωB97M-V": 4.0, "PBE0-D3(BJ)": 4.5, "r²SCAN-D4": 4.2, "ωB97M(2)": 3.7, "CCSD(T)": 2.3}, "spread_across_methods_in_powers_of_ten": 2.2, "in_ωB97M-V": {"set_by": "the products' parting", "ΔH_kJ_per_mol": 161, "log10_of_the_prefactor_of_exp(−ΔH/RT)_per_s": 18.7}}, "400 °C": {"log10_of_the_rate_per_s": {"ωB97M-V": 6.2, "PBE0-D3(BJ)": 6.7, "r²SCAN-D4": 6.4, "ωB97M(2)": 5.9, "CCSD(T)": 4.8}, "spread_across_methods_in_powers_of_ten": 1.9, "in_ωB97M-V": {"set_by": "the products' parting", "ΔH_kJ_per_mol": 159, "log10_of_the_prefactor_of_exp(−ΔH/RT)_per_s": 18.6}}}, "species": [{"species": "[ZnH(OEt)]2", "name": "ethoxohydridozinc dimer", "formula": "C4H12O2Zn2", "spin": "singlet", "starts_relaxed": {"by the learned potential": 64, "by DFT, until clearly higher": 3}, "in_PBE0-D3(BJ)": {"bonds_to_the_centre": [{"ligand": "H", "count": 2, "distances_Å": {"Zn–H": 1.517}, "bond_order": 0.66, "relaxed_force_constant_N_per_m": 224, "ligand's_intrinsic_charge_e": -0.47}, {"ligand": "OEt", "count": 2, "binds": "bridging", "distances_Å": {"Zn–O": [1.936, 1.937]}, "sum_of_those_bonds'_orders": 0.39, "ligand's_intrinsic_charge_e": -0.78}], "angles_degrees": {"H–Zn–O": [140], "O–Zn–O": [81]}, "distance_between_the_centres_Å": 2.953, "bond_order_between_the_centres": 0.0, "centre's_charge_e": {"intrinsic": 1.25, "Bader": 1.01}, "dipole_moment_D": 0.01, "highest_filled_level_eV": -7.68, "orbital_gap_eV": 7.39, "zero_point_energy_kJ_per_mol": 404.1, "entropy_at_298_K_J_per_mol_K": 476, "strongest_harmonic_infrared_bands_[cm⁻¹,km/mol]": [[431, 235], [532, 151], [1139, 404], [1956, 243], [3014, 140]], "atoms_Å": "Zn 0.000 0.000 0.000; H 0.628 -0.385 -1.326; C -3.114 1.988 -0.413; C -2.978 0.577 0.115; O -1.742 0.372 0.759; H -3.042 2.714 0.400; H -2.326 2.206 -1.138; H -4.078 2.124 -0.908; H -3.077 -0.140 -0.708; H -3.788 0.364 0.821; Zn -1.216 0.744 2.586; H -1.845 1.125 3.913; C 1.896 -1.243 3.005; C 1.761 0.166 2.471; O 0.526 0.370 1.827; H 1.825 -1.972 2.195; H 1.107 -1.458 3.730; H 2.859 -1.378 3.502; H 1.861 0.886 3.291; H 2.572 0.376 1.765"}}, {"species": "ZnH(OEt)", "name": "ethoxohydridozinc", "formula": "C2H6OZn", "spin": "singlet", "starts_relaxed": {"by the learned potential": 32, "by DFT, until clearly higher": 3}, "in_PBE0-D3(BJ)": {"bonds_to_the_centre": [{"ligand": "H", "count": 1, "distances_Å": {"Zn–H": 1.495}, "bond_order": 0.68, "relaxed_force_constant_N_per_m": 244, "ligand's_intrinsic_charge_e": -0.44}, {"ligand": "OEt", "count": 1, "distances_Å": {"Zn–O": 1.762}, "bond_order": 0.38, "relaxed_force_constant_N_per_m": 345, "ligand's_intrinsic_charge_e": -0.76}], "angles_degrees": {"H–Zn–O": [175]}, "centre's_charge_e": {"intrinsic": 1.2, "Bader": 0.94}, "dipole_moment_D": 1.18, "highest_filled_level_eV": -7.25, "orbital_gap_eV": 6.89, "zero_point_energy_kJ_per_mol": 199.9, "entropy_at_298_K_J_per_mol_K": 330, "strongest_harmonic_infrared_bands_[cm⁻¹,km/mol]": [[484, 61], [513, 68], [1185, 206], [2043, 90], [2990, 91]], "atoms_Å": "Zn 0.000 0.000 0.000; H -0.856 -1.209 -0.200; C 1.390 1.969 -1.942; C 1.603 2.298 -0.479; O 0.997 1.396 0.400; H 1.884 2.696 -2.592; H 1.797 0.981 -2.180; H 0.323 1.975 -2.188; H 2.681 2.326 -0.271; H 1.219 3.307 -0.278"}}], "notes_on_the_results": {"remarks": ["The dimer is bridged by 2 OEt."]}, "run_times": ["search over shapes, conformers and spins, with the learned potential OrbMol-v2, 2 runs (10 to 20 atoms): 49 to 227 s each on 4 vCPUs (AMD EPYC).", "PBE0-D3(BJ) relaxations and vibrations, in the DFT code (20 atoms): 598 s on 8 vCPUs (AMD EPYC).", "single points in four functionals, with PBE0's charges and bond orders, in the DFT code (20 atoms): 175 s on 8 vCPUs (AMD EPYC).", "PBE0-D3(BJ) relaxations and vibrations, in the DFT code (10 atoms): 170 s on 4 vCPUs (AMD EPYC).", "single points in four functionals, with PBE0's charges and bond orders, in the DFT code (10 atoms): 96 s on 4 vCPUs (AMD EPYC).", "CCSD(T) in a triple-zeta basis, and MP2 in a quadruple-zeta one, in the DFT code (20 atoms): 25 s on one H200.", "CCSD(T) in a triple-zeta basis, and MP2 in a quadruple-zeta one, in the DFT code (10 atoms): 65 s on 8 vCPUs (AMD EPYC)."]}